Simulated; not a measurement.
{"formula": "LuRu2Si2", "space_group": "I4/mmm", "property": "orbital make-up of the electronic states", "method": {"name": "r²SCAN, with Löwdin's projections of the states", "program": "our DFT code", "known_error": "In our tests on 61 crystals, our DFT code and VASP agreed within 0.05 eV on a centre and 1 point on a share nine times in ten, but another choice of orbitals often changes a share by 10 to 60% of itself, and typically moves a centre by 0.1 eV, or by 0.3 for an early metal's d and 0.7 for a metal's p."}, "notes": ["Our DFT code projects the states on free atoms' orbitals, made orthogonal by Löwdin's method, and our own script averages over energy, so counts and shares are approximate.", "A shell's centre is the mean energy of the middle 80% of its filled states, over all its element's atoms, and its marks are the means around their 10% and 90% points. Its count includes its share of the bonds, so a formally empty shell has one too.", "Energies are from the Fermi level, and states are counted down to −12 eV, or −17 for Lu 5d and Si 3p. A shell may have gaps between its marks, so its centre is a mean and needn't be a level. Weight in a distant band can pull a mark far out, and the centre too.", "Densities of states are of both spins, and are converged to about 5%, except beside narrow peaks and in dips. Those at the Fermi level are averaged over about 0.1 eV, so beside a steep edge they take in its tail.", "The rest of the states lies in shells that aren't named, such as most elements' outer s, or in no orbital, as between the atoms. Most metals' empty p shells aren't projected on, so their neighbours' counts and shares take in part of that weight.", "The d shell of Lu is wide enough to take in part of the neighbours' states, so its weight in the filled states and at the Fermi level can be too high.", "r²SCAN puts Lu's filled 4f levels too high, so their centre is too shallow.", "These states are calculated without spin–orbit coupling, which would split Lu 4f."], "values": {"filled_shells": {"Lu 5d": {"electrons_per_atom": 2.0, "centre_eV": -3.04, "lower_mark_eV": -8.2, "upper_mark_eV": -0.3}, "Lu 4f": {"electrons_per_atom": 14.0, "centre_eV": -4.96, "lower_mark_eV": -5.0, "upper_mark_eV": -4.9}, "Ru 4d": {"electrons_per_atom": 7.6, "centre_eV": -2.54, "lower_mark_eV": -5.2, "upper_mark_eV": -0.8}, "Si 3p": {"electrons_per_atom": 2.8, "centre_eV": -3.71, "lower_mark_eV": -6.3, "upper_mark_eV": -1.3}}, "states_at_the_fermi_level_per_eV_per_atom": 0.43, "mean_states_per_eV_per_atom_in_ranges_from_the_fermi_level": {"−1.5 to 0 eV": 0.77, "−0.3 to 0 eV": 0.55, "0 to 0.3 eV": 0.37, "0 to 1.5 eV": 0.32}, "shares_at_the_fermi_level_percent": {"Ru 4d": 47, "Lu 5d": 26, "Si 3p": 15, "the rest": 12}, "states_at_the_fermi_level_per_eV_per_atom_of_its_element": {"Lu 5d": 0.55, "Lu 4f": 0.002, "Ru 4d": 0.51, "Si 3p": 0.17}}, "structure": {"cell": {"a": 4.14, "c": 9.404}, "sites": [["Lu", "2a", 0, 0, 0], ["Ru", "4d", 0, 0.5, 0.25], ["Si", "4e", 0, 0, 0.3693]], "relaxed_in": "r²SCAN", "starting_structure": "a measured one from the Crystallography Open Database"}, "ground_state": {"method": "r²SCAN", "program": "our DFT code", "energy_above_hull_meV_per_atom": 0, "magnetic_order": "none"}, "notes_on_the_results": {"notes": ["Within 1.5 eV of the Fermi level the density of states, per eV and atom and averaged over about 0.1 eV, is highest (1.16) at the lower end of that range. Within 1.5 eV of the Fermi level it is lowest (0.27) at +0.90 eV."]}, "run_times": {"this_property": ["Our DFT code, r²SCAN single point with density of states (5 atoms, 9×9×9 k-mesh, 17×17×17 k-mesh for the density of states): 24 s on 4 vCPUs (AMD EPYC)."]}}